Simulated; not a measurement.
{"material": "amorphous SiO₂/largely crystalline HfO₂ with an oxide layer of 75% Ag and 25% Ti", "family": "dipole layers between amorphous silica and largely crystalline hafnia", "design": {"dopant": "Ag", "codopant": "Ti", "share": 25}, "added_cations_1e14_per_cm2": {"Ag": 5.44, "Ti": 1.81}, "method": "Learned potentials made this structure. NEP89 quenched the two films, and PET-MAD relaxed them, and then, with every mass set to 25 u, melted the middle of the stack at 5000 K, held it at 3200 K for 4.5 ps, cooled it to 1400 K in 9 ps and then to 100 K, and relaxed it. r²SCAN at 500 eV (PAW, Γ point, dipole correction) then relaxed it for up to 12 steps, towards 0.12 eV/Å. Atoms tagged 0 stayed where the potentials put them, and those tagged 2 moved as one body. The undoped stacks' and crystalline oxides' values were calculated beforehand in the DFT code, with the same PAW files. A threshold shift is the vacuum step of a blank, which is the same stack with a layer of HfO₂, less this stack's.", "check_against_measurements": "This method missed its check: for six elements, differences between mean shifts were 0.32 V off, where 0.25 was allowed and predicting no change gives 0.44. That supports a large change's direction, and not its size. The other quantities are unchecked. No measured shift was compared for Ag. Measured with Ti alone, in other stacks: about +0.25 V for 1 nm of its oxide (Maeng et al., Applied Physics Letters 96, 082905, 2010).", "limits": "There is no silicon channel, gate metal or fixed charge, and the layer was put at the interface by hand. The potentials have no explicit long-range electrostatics. PET-MAD's energies favour large dipoles more than r²SCAN's do, so it probably exaggerates differences between layers. The slab's free faces can set its gap. The melt's height is fixed by an assumed volume for each oxide, which the added thickness mostly repeats.", "note": "This is one small glass. Its step scatters from glass to glass by 0.6 to 1.2 V, depending on the layer, so only the mean of many is a prediction. A state's shares are as the DFT code divides it among the atoms, and another division would give other shares.", "zero_of_the_shifts": "The blank only adds HfO₂ to HfO₂, which should shift nothing, yet its vacuum step lies 0.26 ± 0.05 V from that of the stack with no layer, for an unknown cause. So the zero of these shifts is unsure by about that much, and those from the blank were mostly more negative than the measured ones.", "threshold_shift_of_all_cells_V": {"mean": -0.882, "standard_error": 0.079, "cells": 122, "mean_from_the_stack_with_no_layer": -0.603}, "r2SCAN": {"vacuum_step_hafnia_less_silica_eV": -1.04, "slab_gap_eV": 1.62, "highest_filled_state_shares": {"Si": 0.03, "O": 0.31, "Hf": 0.0, "Ag": 0.66, "Ti": 0.0}, "lowest_empty_state_shares": {"Si": 0.01, "O": 0.3, "Hf": 0.02, "Ag": 0.47, "Ti": 0.19}, "threshold_shift_V": -0.801, "largest_force_left_eV_per_angstrom": 0.091, "dopants": {"Ag": {"effective_coordination_number": 2.22, "oxygen_bond_angstrom": 2.158, "share_of_its_oxygens_on_Si": 0.5, "share_of_its_oxygens_on_Hf": 0.6}, "Ti": {"effective_coordination_number": 5.69, "oxygen_bond_angstrom": 1.958, "share_of_its_oxygens_on_Si": 0.1, "share_of_its_oxygens_on_Hf": 0.9}}, "Si_O_Si_bridges": 45, "oxygens_on_one_Si": 6, "O_O_bonds": 0}, "structure_from_the_learned_potentials": {"cell_angstrom": [10.5, 10.5, 29.0], "elements": "Si O O O O Si Si O O O Si O Si O O Si Si O Si Si O O O O O O O Si O O Si O O O O O O O Si O Si Si O O Si O Si O O O O Si O O O O Si O O O Si O O Si O O Si O O Si Si Si O O O O Hf O O Hf Hf O O O O O Hf O O O O O Hf O O O Hf O O O O O O Hf O O Hf Hf Hf O O O O O Hf O O Hf Hf Hf O O Hf O O Hf O O O O Hf Hf O O Hf O Hf O Hf Hf O Hf Hf O Ag Ag O Ti O Ag O Ag O Ag Ag O Ti O O", "tags": "111110100100100011010101010011010011110010011010100100100001111001011011112111211211121112121122212211112122121221111112222221212122112222122222111111111111111", "positions_angstrom": [[7.512, 2.849, 14.699], [9.018, 9.839, 14.36], [2.756, 8.84, 11.275], [1.175, 9.246, 14.735], [9.212, 5.086, 13.26], [1.683, 9.349, 6.11], [9.162, 6.898, 9.803], [3.358, 4.165, 8.705], [4.925, 0.256, 5.867], [8.189, 7.987, 10.419], [9.61, 0.079, 6.294], [5.833, 0.377, 8.334], [3.31, 1.929, 11.653], [0.012, 7.313, 8.986], [5.95, 8.423, 5.538], [5.747, 9.278, 8.604], [8.257, 2.224, 10.267], [2.92, 3.452, 12.204], [7.364, 8.308, 6.382], [6.236, 1.626, 12.404], [2.105, 6.207, 7.953], [0.365, 3.356, 12.171], [8.967, 1.576, 6.116], [8.85, 2.682, 13.766], [4.511, 8.769, 7.658], [5.214, 8.81, 10.078], [7.072, 8.589, 7.965], [4.584, 9.181, 6.064], [9.412, 1.304, 10.815], [2.176, 0.868, 12.054], [1.116, 0.447, 8.415], [4.64, 1.406, 12.367], [8.209, 4.13, 6.806], [3.106, 8.949, 5.386], [9.983, 7.543, 13.596], [1.287, 5.694, 12.82], [6.755, 1.843, 10.894], [6.934, 0.292, 13.056], [8.014, 2.541, 7.038], [8.266, 6.064, 8.706], [10.385, 9.119, 13.784], [0.682, 6.831, 7.581], [0.907, 7.991, 6.503], [0.355, 9.558, 12.284], [7.511, 10.437, 14.553], [1.533, 2.036, 8.4], [9.301, 3.62, 12.516], [8.243, 2.182, 8.61], [1.623, 4.905, 10.361], [2.145, 10.183, 7.421], [6.48, 2.259, 6.63], [1.627, 10.004, 11.38], [10.131, 0.107, 7.851], [10.202, 5.732, 6.925], [6.356, 2.856, 13.51], [7.892, 6.78, 6.213], [8.597, 5.654, 7.156], [3.987, 2.076, 7.44], [8.492, 9.428, 5.974], [9.87, 6.238, 11.127], [1.585, 4.341, 11.862], [3.62, 6.597, 10.04], [8.482, 3.655, 11.111], [5.31, 1.259, 7.071], [0.48, 10.253, 5.416], [3.528, 1.966, 10.065], [3.064, 2.584, 8.638], [1.194, 10.298, 9.871], [4.697, 7.489, 12.333], [2.675, 5.5, 9.273], [4.061, 7.927, 10.907], [10.178, 6.242, 12.697], [1.893, 5.421, 18.035], [7.123, 2.549, 19.326], [1.992, 9.176, 21.8], [7.242, 7.782, 19.864], [4.98, 0.64, 16.277], [8.889, 8.036, 17.9], [8.991, 9.176, 21.798], [7.24, 9.168, 18.447], [1.988, 6.792, 19.501], [3.742, 8.85, 23.612], [2.03, 8.483, 18.066], [3.743, 5.299, 19.853], [0.2, 7.778, 19.689], [1.988, 1.203, 21.598], [0.283, 4.01, 18.412], [5.578, 10.392, 18.062], [5.096, 2.35, 17.409], [5.491, 3.924, 21.798], [7.185, 0.057, 19.996], [8.992, 3.928, 21.802], [5.532, 6.509, 19.507], [3.316, 0.953, 15.117], [3.741, 1.157, 23.553], [0.24, 6.409, 23.563], [3.743, 10.289, 22.082], [7.311, 5.26, 19.89], [7.242, 6.408, 23.558], [1.993, 3.928, 21.797], [0.204, 5.279, 19.992], [0.308, 2.528, 19.78], [7.365, 3.919, 15.863], [5.419, 1.434, 19.448], [0.244, 3.598, 23.612], [3.789, 7.808, 19.718], [5.491, 7.703, 23.188], [0.24, 10.291, 22.083], [7.455, 4.056, 17.918], [7.24, 3.598, 23.614], [9.167, 2.813, 17.894], [0.241, 8.851, 23.612], [8.989, 1.204, 21.602], [0.725, 0.15, 16.944], [3.645, 4.096, 18.05], [9.081, 5.297, 17.942], [1.94, 2.883, 17.86], [8.97, 1.472, 19.442], [8.978, 6.629, 19.492], [8.991, 7.704, 23.189], [8.993, 6.455, 21.604], [3.743, 6.408, 23.56], [5.491, 2.452, 23.188], [5.489, 1.203, 21.602], [0.241, 1.158, 23.555], [2.091, 1.418, 19.358], [7.24, 8.849, 23.613], [3.742, 10.457, 19.94], [5.489, 6.451, 21.605], [3.723, 4.758, 16.09], [8.992, 2.452, 23.188], [1.99, 7.705, 23.192], [3.854, 9.205, 16.224], [8.796, 0.02, 18.078], [0.242, 5.043, 22.089], [5.492, 9.174, 21.796], [3.742, 5.041, 22.087], [7.242, 1.156, 23.559], [0.01, 9.294, 18.256], [7.242, 5.04, 22.086], [1.99, 6.455, 21.607], [1.992, 2.452, 23.184], [7.243, 10.29, 22.085], [3.741, 3.598, 23.612], [8.786, 9.909, 10.556], [4.842, 6.634, 16.277], [3.756, 2.596, 19.65], [3.828, 9.139, 18.377], [5.596, 5.038, 18.042], [2.532, 5.774, 14.672], [7.337, 1.363, 15.416], [3.484, 3.078, 14.779], [0.319, 0.032, 19.827], [4.302, 8.352, 14.238], [6.829, 7.636, 12.01], [3.108, 0.428, 17.692], [2.192, 10.239, 16.001], [6.412, 9.645, 15.434], [5.529, 7.943, 17.972]]}, "structure_after_r2SCAN": {"cell_angstrom": [10.5, 10.5, 29.0], "elements": "Si O O O O Si Si O O O Si O Si O O Si Si O Si Si O O O O O O O Si O O Si O O O O O O O Si O Si Si O O Si O Si O O O O Si O O O O Si O O O Si O O Si O O Si O O Si Si Si O O O O Hf O O Hf Hf O O O O O Hf O O O O O Hf O O O Hf O O O O O O Hf O O Hf Hf Hf O O O O O Hf O O Hf Hf Hf O O Hf O O Hf O O O O Hf Hf O O Hf O Hf O Hf Hf O Hf Hf O Ag Ag O Ti O Ag O Ag O Ag Ag O Ti O O", "tags": "111110100100100011010101010011010011110010011010100100100001111001011011112111211211121112121122212211112122121221111112222221212122112222122222111111111111111", "positions_angstrom": [[7.588, 2.581, 14.511], [9.106, 9.731, 14.106], [2.9, 8.834, 11.233], [1.078, 8.944, 14.875], [9.258, 4.866, 13.236], [1.683, 9.349, 6.11], [9.192, 6.842, 9.82], [3.358, 4.165, 8.705], [4.925, 0.256, 5.867], [8.261, 7.922, 10.504], [9.61, 0.079, 6.294], [5.833, 0.377, 8.334], [3.315, 1.869, 11.614], [0.012, 7.313, 8.986], [5.95, 8.423, 5.538], [5.747, 9.278, 8.604], [8.238, 2.195, 10.23], [2.964, 3.389, 12.168], [7.364, 8.308, 6.382], [6.239, 1.514, 12.231], [2.105, 6.207, 7.953], [0.419, 3.239, 12.038], [8.967, 1.576, 6.116], [8.945, 2.413, 13.618], [4.511, 8.769, 7.658], [5.296, 8.775, 10.081], [7.072, 8.589, 7.965], [4.584, 9.181, 6.064], [9.384, 1.302, 10.842], [2.177, 0.819, 12.033], [1.116, 0.447, 8.415], [4.648, 1.302, 12.289], [8.209, 4.13, 6.806], [3.106, 8.949, 5.386], [9.946, 7.362, 13.544], [1.299, 5.544, 12.859], [6.704, 1.82, 10.732], [6.978, 0.154, 12.758], [8.014, 2.541, 7.038], [8.266, 6.064, 8.706], [10.45, 8.898, 13.728], [0.682, 6.831, 7.581], [0.907, 7.991, 6.503], [0.542, 9.341, 12.287], [7.574, 10.197, 14.206], [1.533, 2.036, 8.4], [9.356, 3.434, 12.416], [8.243, 2.182, 8.61], [1.656, 4.911, 10.376], [2.145, 10.183, 7.421], [6.48, 2.259, 6.63], [1.714, 9.928, 11.345], [10.131, 0.107, 7.851], [10.202, 5.732, 6.925], [6.448, 2.712, 13.338], [7.892, 6.78, 6.213], [8.597, 5.654, 7.156], [3.987, 2.076, 7.44], [8.492, 9.428, 5.974], [9.888, 6.09, 11.103], [1.624, 4.265, 11.842], [3.663, 6.593, 9.944], [8.466, 3.613, 11.066], [5.31, 1.259, 7.071], [0.48, 10.253, 5.416], [3.536, 1.918, 10.033], [3.064, 2.584, 8.638], [1.215, 10.261, 9.861], [4.762, 7.227, 12.192], [2.675, 5.5, 9.273], [4.142, 7.861, 10.844], [10.187, 6.052, 12.678], [2.152, 4.826, 17.664], [7.408, 1.849, 19.096], [2.292, 8.448, 21.454], [7.54, 7.085, 19.498], [5.241, 0.17, 16.0], [9.219, 7.372, 17.58], [9.29, 8.448, 21.452], [7.567, 8.509, 18.1], [2.29, 6.117, 19.168], [4.042, 8.122, 23.266], [2.34, 7.906, 17.739], [4.007, 4.624, 19.53], [0.511, 7.108, 19.366], [2.287, 0.476, 21.252], [0.554, 3.348, 18.051], [5.974, 9.802, 17.676], [5.455, 1.844, 17.166], [5.791, 3.197, 21.452], [7.531, -0.665, 19.65], [9.292, 3.2, 21.456], [5.818, 5.896, 19.176], [3.498, 0.351, 14.848], [4.04, 0.429, 23.207], [0.54, 5.681, 23.217], [4.043, 9.561, 21.736], [7.617, 4.564, 19.559], [7.541, 5.68, 23.212], [2.292, 3.2, 21.451], [0.514, 4.586, 19.646], [0.585, 1.837, 19.398], [7.499, 3.625, 15.685], [5.672, 0.765, 19.144], [0.544, 2.87, 23.266], [4.097, 7.12, 19.34], [5.791, 6.976, 22.842], [0.54, 9.563, 21.737], [7.702, 3.404, 17.743], [7.54, 2.87, 23.268], [9.393, 2.16, 17.575], [0.54, 8.124, 23.266], [9.289, 0.476, 21.256], [1.259, -0.189, 17.185], [3.952, 3.457, 17.765], [9.368, 4.636, 17.63], [2.247, 2.288, 17.52], [9.252, 0.773, 19.102], [9.294, 5.955, 19.154], [9.29, 6.976, 22.843], [9.292, 5.728, 21.258], [4.042, 5.68, 23.214], [5.79, 1.725, 22.842], [5.788, 0.475, 21.256], [0.54, 0.43, 23.209], [2.304, 0.724, 18.947], [7.539, 8.121, 23.267], [4.083, 9.727, 19.586], [5.789, 5.723, 21.259], [4.039, 4.186, 15.822], [9.291, 1.725, 22.842], [2.29, 6.977, 22.846], [4.089, 8.624, 15.981], [9.128, -0.644, 17.685], [0.541, 4.315, 21.743], [5.792, 8.447, 21.45], [4.042, 4.314, 21.741], [7.542, 0.429, 23.213], [0.338, 8.627, 17.979], [7.542, 4.312, 21.74], [2.29, 5.728, 21.261], [2.291, 1.725, 22.838], [7.542, 9.563, 21.739], [4.041, 2.871, 23.266], [8.837, 9.867, 10.575], [5.675, 5.788, 15.698], [4.011, 1.895, 19.321], [4.204, 8.483, 18.023], [5.868, 4.471, 17.753], [2.708, 5.427, 14.721], [7.331, 1.059, 15.15], [3.536, 2.478, 14.715], [0.532, -0.69, 19.581], [4.426, 7.766, 14.138], [6.891, 7.398, 12.01], [3.621, -0.096, 17.38], [2.487, 9.729, 15.907], [6.53, 9.267, 14.988], [5.83, 7.326, 17.601]]}, "run_times": ["melt and quench of 2 cells with the learned potential PET-MAD, 64 runs (159 atoms): 2,038 to 5,096 s each on 4 vCPUs (AMD EPYC, Intel Xeon).", "r²SCAN relaxation, 122 runs (159 atoms): 91 to 1,051 s each on 16 vCPUs (AMD EPYC, Intel Xeon).", "HSE06 single point, 4 runs (159 atoms): 439 to 852 s each on 16 vCPUs (AMD EPYC, Intel Xeon)."]}